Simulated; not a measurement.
{"formula": "Y4Ga3", "space_group": "R-3", "property": "orbital make-up of the electronic states", "method": {"name": "r²SCAN, with Löwdin's projections of the states", "program": "our DFT code", "known_error": "In our tests on 61 crystals, our DFT code and VASP agreed within 0.05 eV on a centre and 1 point on a share nine times in ten, but another choice of orbitals often changes a share by 10 to 60% of itself, and typically moves a centre by 0.1 eV, or by 0.3 for an early metal's d and 0.7 for a metal's p."}, "notes": ["Our DFT code projects the states on free atoms' orbitals, made orthogonal by Löwdin's method, and our own script averages over energy, so counts and shares are approximate.", "A shell's centre is the mean energy of the middle 80% of its filled states, over all its element's atoms, and its marks are the means around their 10% and 90% points. Its count includes its share of the bonds, so a formally empty shell has one too.", "Energies are from the Fermi level, and states are counted down to −17 eV. A shell may have gaps between its marks, so its centre is a mean and needn't be a level. Weight in a distant band can pull a mark far out, and the centre too.", "Densities of states are of both spins, and are converged to about 5%, except beside narrow peaks and in dips. Those at the Fermi level are averaged over about 0.1 eV, so beside a steep edge they take in its tail.", "The rest of the states lies in shells that aren't named, such as most elements' outer s, or in no orbital, as between the atoms. Most metals' empty p shells aren't projected on, so their neighbours' counts and shares take in part of that weight.", "The d shell of Y is wide enough to take in part of the neighbours' states, so its weight in the filled states and at the Fermi level can be too high."], "caution": "The crystal's structure or ground state is in some doubt; see the notes after the results.", "structure": {"cell": {"a": 13.463, "c": 6.472}, "sites": [["Y", "3a", 0, 0, 0], ["Y", "3b", 0, 0, 0.5], ["Y", "18f", 0.0566, 0.2588, 0.1741], ["Ga", "18f", 0.0479, 0.2184, 0.712]], "relaxed_in": "r²SCAN", "starting_structure": "a calculated one from the Alexandria database"}, "values": {"filled_shells": {"Y 4d": {"electrons_per_atom": 2.0, "centre_eV": -1.75, "lower_mark_eV": -5.7, "upper_mark_eV": -0.2}, "Ga 4s": {"electrons_per_atom": 1.2, "centre_eV": -6.17, "lower_mark_eV": -7.2, "upper_mark_eV": -4.2}, "Ga 4p": {"electrons_per_atom": 2.3, "centre_eV": -1.67, "lower_mark_eV": -3.8, "upper_mark_eV": -0.4}}, "states_at_the_fermi_level_per_eV_per_atom": 0.65, "mean_states_per_eV_per_atom_in_ranges_from_the_fermi_level": {"−1.5 to 0 eV": 0.75, "−0.3 to 0 eV": 0.76, "0 to 0.3 eV": 0.67, "0 to 1.5 eV": 0.78}, "shares_at_the_fermi_level_percent": {"Y 4d": 70, "Ga 4p": 24, "Ga 4s": 2, "the rest": 4}, "states_at_the_fermi_level_per_eV_per_atom_of_its_element": {"Y 4d": 0.79, "Ga 4s": 0.025, "Ga 4p": 0.37}}, "ground_state": {"method": "r²SCAN", "program": "our DFT code", "energy_above_hull_meV_per_atom": 136, "magnetic_order": "antiferromagnetic", "kind_of_order_is_decided_in_this_method": false}, "notes_on_the_results": {"notes": ["Within 1.5 eV of the Fermi level the density of states, per eV and atom and averaged over about 0.1 eV, is highest (1.16) at +1.15 eV. Within 1.5 eV of the Fermi level it is lowest (0.47) at +0.65 eV.", "The remaining notes are on the crystal's structure and ground state.", "Started from a learned potential's guess instead, DFT relaxes the crystal into another form, with space group R-3 and 25.44 Å³ per atom, which is 49 meV per atom lower, and which the energy above the hull doesn't count.", "Only some starts reach its moments, and DFT often gives such a metal moments that the real one lacks, so this one's may not be real."]}, "run_times": {"this_property": ["Our DFT code, r²SCAN single point with density of states (28 atoms, 4×4×4 k-mesh, 8×8×8 k-mesh for the density of states, spin-polarised): 7.1 min on 16 vCPUs (Intel Xeon)."]}}